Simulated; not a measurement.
{"formula": "La2FeIr3As4", "space_group": "P-4m2", "property": "orbital make-up of the electronic states", "method": {"name": "r²SCAN, with Löwdin's projections of the states", "program": "our DFT code", "known_error": "In our tests on 61 crystals, our DFT code and VASP agreed within 0.05 eV on a centre and 1 point on a share nine times in ten, but another choice of orbitals often changes a share by 10 to 60% of itself, and typically moves a centre by 0.1 eV, or by 0.3 for an early metal's d and 0.7 for a metal's p."}, "notes": ["Our DFT code projects the states on free atoms' orbitals, made orthogonal by Löwdin's method, and our own script averages over energy, so counts and shares are approximate.", "A shell's centre is the mean energy of the middle 80% of its filled states, over all its element's atoms, and its marks are the means around their 10% and 90% points. Its count includes its share of the bonds, so a formally empty shell has one too.", "Energies are from the Fermi level, and states are counted down to −12 eV, or −17 for La 5d, As 4s and As 4p. A shell may have gaps between its marks, so its centre is a mean and needn't be a level. Weight in a distant band can pull a mark far out, and the centre too.", "Densities of states are of both spins, and are converged to about 5%, except beside narrow peaks and in dips. Those at the Fermi level are averaged over about 0.1 eV, so beside a steep edge they take in its tail.", "The rest of the states lies in shells that aren't named, such as most elements' outer s, or in no orbital, as between the atoms. Most metals' empty p shells aren't projected on, so their neighbours' counts and shares take in part of that weight.", "The d shell of La is wide enough to take in part of the neighbours' states, so its weight in the filled states and at the Fermi level can be too high.", "The f shell of La is empty in the free atom, so its count is mixed in from other states, and its weight in the filled states and at the Fermi level depends much on the projection.", "These states are calculated without spin–orbit coupling, which would split Ir 5d.", "The remaining notes are on the crystal's structure and ground state.", "r²SCAN puts the magnetic metals Cr, Fe and Co too low in energy beside many of their compounds, so one that has been made can seem unstable, most of all where that element is among its competing phases.", "r²SCAN can give a metal moments that are too large, or that the real one lacks, and can choose the wrong order."], "values": {"filled_shells": {"La 5d": {"electrons_per_atom": 2.2, "centre_eV": -2.96, "lower_mark_eV": null, "upper_mark_eV": -0.5}, "La 4f": {"electrons_per_atom": 0.2, "centre_eV": -1.87, "lower_mark_eV": -5.2, "upper_mark_eV": -0.3}, "Fe 3d": {"electrons_per_atom": 6.7, "centre_eV": -2.8, "lower_mark_eV": -4.6, "upper_mark_eV": -0.5}, "Ir 5d": {"electrons_per_atom": 8.0, "centre_eV": -3.1, "lower_mark_eV": -5.6, "upper_mark_eV": -1.1}, "As 4s": {"electrons_per_atom": 1.5, "centre_eV": -12.09, "lower_mark_eV": -13.1, "upper_mark_eV": -7.0}, "As 4p": {"electrons_per_atom": 3.5, "centre_eV": -4.53, "lower_mark_eV": -6.7, "upper_mark_eV": -1.2}}, "states_at_the_fermi_level_per_eV_per_atom": 0.43, "mean_states_per_eV_per_atom_in_ranges_from_the_fermi_level": {"−1.5 to 0 eV": 0.65, "−0.3 to 0 eV": 0.49, "0 to 0.3 eV": 0.52, "0 to 1.5 eV": 0.45}, "shares_at_the_fermi_level_percent": {"Ir 5d": 26, "Fe 3d": 25, "La 5d": 18, "As 4p": 17, "As 4s": 3, "La 4f": 3, "the rest": 8}, "states_at_the_fermi_level_per_eV_per_atom_of_its_element": {"La 5d": 0.39, "La 4f": 0.073, "Fe 3d": 1.05, "Ir 5d": 0.37, "As 4s": 0.037, "As 4p": 0.18}}, "structure": {"cell": {"a": 4.368, "c": 9.831}, "sites": [["La", "2g", 0, 0.5, 0.2566], ["Fe", "1a", 0, 0, 0], ["Ir", "1b", 0.5, 0.5, 0], ["Ir", "2g", 0, 0.5, 0.6151], ["As", "1c", 0.5, 0.5, 0.5], ["As", "1d", 0, 0, 0.5], ["As", "2g", 0, 0.5, 0.8705]], "relaxed_in": "r²SCAN", "starting_structure": "a calculated one from the Alexandria database"}, "ground_state": {"method": "r²SCAN", "program": "our DFT code", "energy_above_hull_meV_per_atom": 100, "magnetic_order": "antiferromagnetic"}, "notes_on_the_results": {"notes": ["Part of La 5d lies far down, among the s bands, which pull its lower mark down to −9.2 eV, so that isn't given as a value.", "Within 1.5 eV of the Fermi level the density of states, per eV and atom and averaged over about 0.1 eV, is highest (0.80) at the lower end of that range. Within 1.5 eV of the Fermi level it is lowest (0.28) at +1.10 eV."]}, "run_times": {"this_property": ["Our DFT code, r²SCAN single point with density of states (20 atoms, 6×6×6 k-mesh, 11×11×11 k-mesh for the density of states, spin-polarised): 1.8 min on 16 vCPUs (AMD EPYC)."]}}